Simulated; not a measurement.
{"formula": "Sc2Sn", "space_group": "Pnma", "property": "magnetic ground state among collinear orders", "method": {"name": "r²SCAN", "program": "dft", "known_error": "On metals with no moment on V to Ni or in an f shell in our tests, it told rightly whether a magnet has a net moment or is an antiferromagnet in 4 of 7, gave moments to 7 of 18 that have no magnetic order, and made weak magnets' moments several times too large. Its competing phases and elements may have used any of our builds. Put on one zero, their energies agreed within 0.13 meV per atom in nine of ten, but about one magnetic run in fifty ended in another state."}, "notes": ["The moments are spins alone, and a site's is that within a sphere whose radius is about 0.4 of its atom's shortest bond.", "A label such as Sc2 counts that element's sites, in the structure's order.", "The values with spin–orbit coupling rest on a further run, with no atom moved and the spins started along c. All the others leave it out.", "The polarisation is averaged over about 0.1 eV."], "caution": "Some of these results are doubtful; see the notes after them.", "values": {"magnetic_order": "ferromagnetic", "kind_of_order_is_decided_in_this_method": false, "net_moment_μB_per_formula_unit": 0.13, "magnetisation_T": 0.022, "site_moments_μB": {"Sc2": 0.07}, "spin_polarisation_at_fermi_level_percent": 41, "with_spin_orbit": {"net_spin_moment_μB_per_formula_unit": 0.08}, "without_it_on_the_same_k_points": {"net_spin_moment_μB_per_formula_unit": 0.08}, "list_of_orders": [{"order": "parallel spins", "energy_meV_per_magnetic_atom": 0}, {"order": "no moments", "energy_meV_per_magnetic_atom": 0.2}]}, "structure": {"cell": {"a": 6.287, "b": 4.588, "c": 9.56}, "sites": [["Sc", "4c", 0.0819, 0.25, 0.2086], ["Sc", "4c", 0.1607, 0.25, 0.5453], ["Sn", "4c", 0.1931, 0.25, 0.8695]], "relaxed_in": "r²SCAN", "starting_structure": "a calculated one from the Alexandria database"}, "ground_state": {"method": "r²SCAN", "program": "dft", "energy_above_hull_meV_per_atom": 43}, "notes_on_the_results": {"notes": ["By their coarse meshes of k-points, the list's energies can be several meV off.", "The magnetic order is undecided, since the lowest states are too close to rank with confidence. The values are for one of them. DFT often gives a metal weak moments that the real one lacks, so this one's may not be real.", "No state is clearly lower than this one, of those found from seven collinear starts. The list's distances and energies, per magnetic atom, are from rougher runs with fewer k-points, on the structure relaxed from parallel spins. With the full k-points, and relaxed only where that promised a gain, the best other state lies 0.2 meV per magnetic atom higher. One rougher run, whose opposed spins are slight within the atomic spheres, ended 0.7 meV per magnetic atom below parallel spins, and isn't counted among the other states. The atoms that count as magnetic here are half of the Sc.", "Its states at the Fermi level have no value with spin–orbit coupling, since the ground state and the further runs with it and without it don't all have the same net moment, which may or may not be the coupling's doing."]}}